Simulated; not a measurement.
{"material": "amorphous Al₀.₆Sr₀.₄O₁.₃ on Ge", "family": "amorphous insulators on silicon, germanium and other cubic channels", "design": {"channel": "Ge", "host": "Al", "guest": "Sr", "share": 0.4, "nitrogen": 0}, "what": "one periodic stack of amorphous Al₀.₆Sr₀.₄O₁.₃ and Ge(001), with two interfaces", "formula": "Al36Sr24Ge88O94", "method": "A stack is periodic, with two abrupt interfaces on Ge(001), and has no native oxide, interlayer, hydrogen or fixed charge. The insulator has just enough extra anions to take the electrons of the faces' cut bonds. The insulator was melted and quenched between the faces by the learned potential PET-MAD, with every mass set to 25 u, under restraints that keep the channel whole, its back bonds free of anions, the anions apart and the film unpolarised. Then r²SCAN relaxed it for up to about eight steps at one k-point, with the channel's inner planes held, and lined up the two sides by the potentials at their atoms. The insulator's edges are medians over 6 cells of the glass alone, which PET-MAD quenched and r²SCAN relaxed. They are from PBE0 with 1/ε∞ of exact exchange, in one snapshot of PET-MAD's zero-point and 300 K vibrations. The channel's edges are HSE06's at r²SCAN's lattice, with the valence edge raised as spin–orbit coupling raises r²SCAN's. The code is our DFT code, but for the channel's lattice and spin–orbit shift and the glass's ε∞, which are VASP's.", "check_against_measurements": {"summary": "This method failed its check, against internal photoemission from one group on 12 channels and photoemission from seven groups on silicon. Between channels, a change in the insulator's conduction edge over the channel's valence edge was 0.68 eV off (root mean square), where 0.5 was allowed and predicting no change gives 0.70. A change of insulator was 0.69 eV off for electrons, against 0.64, and 0.87 for holes, against 0.92. Without silica, both were about twice as far off as predicting no change. Against internal photoemission, the conduction edges of insulators other than silica lay 0.5 eV too low on silicon, on average, and 0.5 eV too high on germanium. Barriers for holes were 0.7 eV too high on average, and Al₂O₃'s and HfO₂'s on silicon 0.9 to 2.3 eV too high. Nine of the alloy channels weren't compared, SiGe among them. The channel's gap, which the barrier for electrons subtracts, is unchecked, as are the density, the permittivity and the bonds.", "properties": {}}, "caveats": ["The potential feels no long-range field, and it sets where the ions near the interface end up, and so the interface's dipole. Melting eight pairs again in r²SCAN moved their mean barriers by up to 0.7 eV, and the standard errors leave that out.", "A stack has a gap if r²SCAN gives it over 0.3 eV at its one k-point. The others are averaged in, and the mean is unsound if they are the majority.", "By our own rule, a cell is partly crystallised if its cations' strongest Bragg peak is over half a perfect crystal's. Glassy ones have 0.15 to 0.4 of it, and some lie between.", "The hybrid's gaps of these glasses can miss those of real films by about 2 eV either way. Silica's is 9.9 eV against a measured 8.9 (Afanas'ev and Stesmans, 2000)."], "against_photoemission": "This very pair wasn't compared. In the check's Al₂O₃ on Ge, the insulator's conduction edge over the channel's valence edge is 0.58 eV above one group's measured value, and the barrier for holes is 0.48 eV above what follows from that group's gap of the insulator. This design may miss by another amount.", "this_stack": {"electron_barrier_ev": 2.402, "hole_barrier_ev": 3.136, "r2scan_gap_at_one_k_point_ev": 0.929}, "mean_of_all_stacks": {"electron_barrier_ev": 2.557, "hole_barrier_ev": 2.981, "percent_with_a_gap": 100.0}, "partly_crystallised": false, "strongest_bragg_peak_of_the_cations": 0.167, "mean_atom_of_the_channel_faces": {"bonds_to_insulator_anions": 2.125, "bonds_to_insulator_cations": 0.062, "bonds_along_the_face": 0.0, "share_with_under_four_bonds": 0.0}, "largest_force_left_ev_angstrom": 0.041, "quench_ps": 13.8, "structure_from_learned_potential": {"lattice_angstrom": [[11.361, 0.0, 0.0], [0.0, 11.361, 0.0], [0.0, 0.0, 33.158]], "sites_fractional": [["Ge", 0.9913, 0.9932, 0.4291], ["Ge", 0.2922, 0.2873, 0.4315], ["Ge", 0.9623, 0.473, 0.4294], ["Ge", 0.2655, 0.7704, 0.4295], ["Ge", 0.4879, 0.9777, 0.4288], ["Ge", 0.7401, 0.275, 0.4258], ["Ge", 0.5138, 0.5021, 0.422], ["Ge", 0.7879, 0.7683, 0.4278], ["Ge", 0.1252, 0.3724, 0.391], ["Ge", 0.3821, 0.1305, 0.3888], ["Ge", 0.133, 0.8858, 0.3863], ["Ge", 0.3798, 0.6354, 0.3858], ["Ge", 0.6288, 0.3822, 0.3773], ["Ge", 0.8698, 0.1318, 0.3893], ["Ge", 0.6313, 0.8718, 0.3864], ["Ge", 0.8837, 0.6259, 0.3842], ["Ge", 0.0013, 0.2499, 0.3452], ["Ge", 0.2559, 0.0085, 0.3438], ["Ge", 0.0088, 0.7552, 0.3434], ["Ge", 0.2483, 0.503, 0.3457], ["Ge", 0.5007, 0.2491, 0.3417], ["Ge", 0.7518, 0.0036, 0.3443], ["Ge", 0.5045, 0.7533, 0.3423], ["Ge", 0.7571, 0.5086, 0.3403], ["Ge", 0.125, 0.125, 0.2998], ["Ge", 0.375, 0.375, 0.2998], ["Ge", 0.125, 0.625, 0.2998], ["Ge", 0.375, 0.875, 0.2998], ["Ge", 0.625, 0.125, 0.2998], ["Ge", 0.875, 0.375, 0.2998], ["Ge", 0.625, 0.625, 0.2998], ["Ge", 0.875, 0.875, 0.2998], ["Ge", 0.0, 0.0, 0.257], ["Ge", 0.25, 0.25, 0.257], ["Ge", 0.0, 0.5, 0.257], ["Ge", 0.25, 0.75, 0.257], ["Ge", 0.5, 0.0, 0.257], ["Ge", 0.75, 0.25, 0.257], ["Ge", 0.5, 0.5, 0.257], ["Ge", 0.75, 0.75, 0.257], ["Ge", 0.125, 0.375, 0.2141], ["Ge", 0.375, 0.125, 0.2141], ["Ge", 0.125, 0.875, 0.2141], ["Ge", 0.375, 0.625, 0.2141], ["Ge", 0.625, 0.375, 0.2141], ["Ge", 0.875, 0.125, 0.2141], ["Ge", 0.625, 0.875, 0.2141], ["Ge", 0.875, 0.625, 0.2141], ["Ge", 0.0, 0.25, 0.1713], ["Ge", 0.25, 0.0, 0.1713], ["Ge", 0.0, 0.75, 0.1713], ["Ge", 0.25, 0.5, 0.1713], ["Ge", 0.5, 0.25, 0.1713], ["Ge", 0.75, 0.0, 0.1713], ["Ge", 0.5, 0.75, 0.1713], ["Ge", 0.75, 0.5, 0.1713], ["Ge", 0.125, 0.125, 0.1285], ["Ge", 0.375, 0.375, 0.1285], ["Ge", 0.125, 0.625, 0.1285], ["Ge", 0.375, 0.875, 0.1285], ["Ge", 0.625, 0.125, 0.1285], ["Ge", 0.875, 0.375, 0.1285], ["Ge", 0.625, 0.625, 0.1285], ["Ge", 0.875, 0.875, 0.1285], ["Ge", 0.9946, 0.005, 0.0834], ["Ge", 0.2518, 0.2489, 0.084], ["Ge", 0.0005, 0.4999, 0.088], ["Ge", 0.2469, 0.7518, 0.0856], ["Ge", 0.5033, 0.0029, 0.0846], ["Ge", 0.7452, 0.258, 0.0842], ["Ge", 0.5063, 0.4974, 0.084], ["Ge", 0.746, 0.7576, 0.0814], ["Ge", 0.1333, 0.3909, 0.0453], ["Ge", 0.384, 0.1288, 0.04], ["Ge", 0.1237, 0.8803, 0.0419], ["Ge", 0.3712, 0.6195, 0.0453], ["Ge", 0.6302, 0.3817, 0.0356], ["Ge", 0.8745, 0.1416, 0.0407], ["Ge", 0.6291, 0.899, 0.0349], ["Ge", 0.8807, 0.6215, 0.0447], ["Ge", 0.0005, 0.281, 0.0034], ["Ge", 0.2686, 0.9783, 0.9973], ["Ge", 0.0236, 0.7245, 0.0035], ["Ge", 0.239, 0.5189, 0.9941], ["Ge", 0.4937, 0.2622, 0.9883], ["Ge", 0.7348, 0.0704, 0.9875], ["Ge", 0.4756, 0.7659, 0.0058], ["Ge", 0.7962, 0.4934, 0.9922], ["O", 0.2151, 0.8925, 0.7544], ["Sr", 0.8913, 0.8222, 0.7857], ["Sr", 0.9816, 0.7774, 0.5104], ["O", 0.0309, 0.2759, 0.4953], ["Al", 0.8263, 0.3354, 0.7235], ["Al", 0.1874, 0.856, 0.8058], ["Sr", 0.5541, 0.2689, 0.7967], ["O", 0.3615, 0.2227, 0.754], ["Al", 0.2021, 0.482, 0.8216], ["Sr", 0.4125, 0.4367, 0.5111], ["O", 0.8336, 0.3896, 0.4467], ["O", 0.5524, 0.7038, 0.9658], ["O", 0.7872, 0.5702, 0.9448], ["O", 0.5082, 0.3973, 0.9581], ["O", 0.6141, 0.121, 0.544], ["O", 0.9875, 0.5278, 0.4794], ["O", 0.8166, 0.332, 0.8906], ["O", 0.8053, 0.4472, 0.6849], ["O", 0.7678, 0.6601, 0.7716], ["Sr", 0.888, 0.4979, 0.6181], ["O", 0.8041, 0.081, 0.939], ["O", 0.371, 0.0687, 0.5505], ["Al", 0.0265, 0.337, 0.7846], ["Al", 0.6932, 0.8171, 0.8727], ["O", 0.8907, 0.6532, 0.566], ["Sr", 0.3809, 0.6053, 0.7211], ["Al", 0.996, 0.0117, 0.5922], ["Sr", 0.1246, 0.3571, 0.6751], ["O", 0.3314, 0.3907, 0.7054], ["Al", 0.4999, 0.4393, 0.6058], ["O", 0.5879, 0.5561, 0.5867], ["O", 0.478, 0.7746, 0.629], ["Sr", 0.4156, 0.6491, 0.8398], ["O", 0.4977, 0.1818, 0.6809], ["O", 0.1517, 0.7858, 0.9071], ["O", 0.3851, 0.7765, 0.9041], ["O", 0.2268, 0.7154, 0.69], ["O", 0.6714, 0.3124, 0.7283], ["O", 0.9056, 0.8664, 0.4429], ["Sr", 0.9934, 0.9572, 0.9276], ["O", 0.381, 0.6478, 0.5144], ["Al", 0.4745, 0.9147, 0.6552], ["O", 0.5082, 0.6958, 0.7759], ["Al", 0.2833, 0.3653, 0.7602], ["O", 0.8357, 0.7905, 0.8889], ["O", 0.632, 0.0784, 0.7808], ["O", 0.7656, 0.7122, 0.4764], ["O", 0.5739, 0.9967, 0.4722], ["O", 0.1542, 0.3025, 0.5726], ["O", 0.7094, 0.1303, 0.8601], ["O", 0.1451, 0.0153, 0.6049], ["Al", 0.6263, 0.5963, 0.7742], ["O", 0.6073, 0.6828, 0.8804], ["O", 0.1754, 0.5045, 0.5304], ["Al", 0.6512, 0.4369, 0.6965], ["O", 0.2802, 0.5195, 0.7768], ["O", 0.1428, 0.6432, 0.9786], ["Sr", 0.3745, 0.8657, 0.5654], ["Al", 0.3771, 0.4393, 0.9327], ["O", 0.9616, 0.1207, 0.8809], ["O", 0.5836, 0.8069, 0.5551], ["O", 0.3299, 0.847, 0.8241], ["O", 0.5078, 0.2745, 0.5956], ["O", 0.3863, 0.4149, 0.435], ["O", 0.2766, 0.3414, 0.8178], ["Al", 0.2312, 0.6562, 0.5169], ["Al", 0.5796, 0.2434, 0.6429], ["O", 0.3186, 0.9362, 0.6677], ["O", 0.1139, 0.5047, 0.6197], ["Al", 0.9474, 0.1465, 0.5022], ["O", 0.1259, 0.9892, 0.8267], ["O", 0.0761, 0.2205, 0.9619], ["O", 0.3292, 0.5838, 0.9477], ["Al", 0.9983, 0.0803, 0.8317], ["Al", 0.6552, 0.1165, 0.4937], ["O", 0.6176, 0.1695, 0.9729], ["O", 0.5974, 0.5588, 0.7207], ["O", 0.2405, 0.1711, 0.6771], ["Sr", 0.1711, 0.1093, 0.7578], ["Sr", 0.2907, 0.9788, 0.8785], ["Al", 0.8677, 0.1834, 0.6517], ["Al", 0.9526, 0.9147, 0.6743], ["Sr", 0.7049, 0.9778, 0.5856], ["O", 0.3891, 0.1955, 0.9525], ["O", 0.1786, 0.7132, 0.4691], ["O", 0.9802, 0.6008, 0.8893], ["O", 0.8911, 0.3834, 0.7669], ["O", 0.6268, 0.4847, 0.8119], ["Al", 0.3331, 0.2784, 0.8626], ["O", 0.683, 0.8843, 0.8257], ["O", 0.9121, 0.8975, 0.5707], ["Al", 0.7267, 0.0334, 0.8191], ["Al", 0.2295, 0.2085, 0.946], ["Sr", 0.2006, 0.136, 0.5264], ["O", 0.6328, 0.2419, 0.4625], ["O", 0.0533, 0.441, 0.8227], ["Al", 0.3701, 0.2381, 0.7008], ["Sr", 0.775, 0.5259, 0.5113], ["O", 0.5764, 0.5304, 0.4696], ["O", 0.0346, 0.197, 0.8021], ["Al", 0.4886, 0.1266, 0.5748], ["O", 0.8529, 0.8997, 0.7127], ["O", 0.5723, 0.4021, 0.6522], ["Sr", 0.552, 0.0971, 0.9063], ["O", 0.2927, 0.2656, 0.4827], ["Al", 0.0445, 0.4213, 0.5139], ["O", 0.2513, 0.385, 0.9598], ["Al", 0.8831, 0.6782, 0.9217], ["Sr", 0.6418, 0.4643, 0.898], ["Sr", 0.4948, 0.9038, 0.7793], ["O", 0.9557, 0.2834, 0.6259], ["O", 0.2148, 0.0375, 0.9509], ["O", 0.8076, 0.1063, 0.4913], ["O", 0.9749, 0.1326, 0.5573], ["O", 0.1346, 0.3325, 0.7469], ["Sr", 0.6871, 0.0794, 0.7134], ["O", 0.7184, 0.1788, 0.6396], ["Sr", 0.0276, 0.373, 0.9014], ["Al", 0.2056, 0.0381, 0.6531], ["O", 0.2173, 0.5796, 0.8613], ["Al", 0.5912, 0.7134, 0.5971], ["O", 0.3825, 0.8684, 0.4493], ["O", 0.4226, 0.1569, 0.8531], ["O", 0.9151, 0.0355, 0.6385], ["O", 0.04, 0.0363, 0.4785], ["Al", 0.0027, 0.279, 0.5764], ["O", 0.1779, 0.7568, 0.5519], ["O", 0.5111, 0.0202, 0.6155], ["O", 0.8909, 0.2093, 0.7025], ["O", 0.9409, 0.7698, 0.9611], ["Al", 0.2192, 0.8579, 0.704], ["O", 0.6026, 0.8963, 0.9077], ["O", 0.5591, 0.9065, 0.6991], ["O", 0.9114, 0.3896, 0.9772], ["O", 0.0799, 0.7507, 0.821], ["Al", 0.8704, 0.7687, 0.5993], ["O", 0.9604, 0.7875, 0.6426], ["O", 0.8763, 0.0167, 0.8086], ["Al", 0.5303, 0.764, 0.9185], ["Al", 0.1024, 0.6823, 0.8693], ["O", 0.3362, 0.8349, 0.9796], ["O", 0.1025, 0.955, 0.6853], ["Sr", 0.7054, 0.7472, 0.6985], ["Sr", 0.549, 0.7492, 0.4886], ["O", 0.7276, 0.7597, 0.6205], ["Al", 0.2718, 0.7299, 0.9367], ["Sr", 0.8472, 0.5179, 0.8213], ["O", 0.4122, 0.4047, 0.8831], ["O", 0.2157, 0.2369, 0.8941], ["Al", 0.205, 0.4462, 0.5821], ["Al", 0.8214, 0.1783, 0.893], ["O", 0.3559, 0.4609, 0.5894], ["Sr", 0.1541, 0.7095, 0.6235], ["O", 0.9349, 0.4014, 0.5526]]}, "structure_after_r2scan": {"lattice_angstrom": [[11.361, 0.0, 0.0], [0.0, 11.361, 0.0], [0.0, 0.0, 33.158]], "sites_fractional": [["Ge", 0.9863, 0.9801, 0.4287], ["Ge", 0.2856, 0.279, 0.4321], ["Ge", 0.9592, 0.4692, 0.4293], ["Ge", 0.2606, 0.7624, 0.4289], ["Ge", 0.481, 0.9691, 0.4281], ["Ge", 0.7387, 0.2678, 0.4263], ["Ge", 0.5049, 0.4916, 0.4222], ["Ge", 0.7799, 0.7597, 0.4274], ["Ge", 0.1212, 0.3673, 0.3916], ["Ge", 0.3777, 0.1262, 0.3891], ["Ge", 0.1298, 0.8791, 0.3858], ["Ge", 0.3774, 0.6296, 0.3859], ["Ge", 0.6248, 0.3746, 0.3782], ["Ge", 0.8682, 0.1249, 0.3902], ["Ge", 0.6255, 0.8672, 0.386], ["Ge", 0.8792, 0.621, 0.384], ["Ge", 0.9982, 0.2462, 0.3451], ["Ge", 0.253, 0.0046, 0.3432], ["Ge", 0.0046, 0.7509, 0.3427], ["Ge", 0.2457, 0.4984, 0.3455], ["Ge", 0.4968, 0.2446, 0.3413], ["Ge", 0.7489, 1.0, 0.3441], ["Ge", 0.5006, 0.7487, 0.3416], ["Ge", 0.7524, 0.5031, 0.3403], ["Ge", 0.125, 0.125, 0.2998], ["Ge", 0.375, 0.375, 0.2998], ["Ge", 0.125, 0.625, 0.2998], ["Ge", 0.375, 0.875, 0.2998], ["Ge", 0.625, 0.125, 0.2998], ["Ge", 0.875, 0.375, 0.2998], ["Ge", 0.625, 0.625, 0.2998], ["Ge", 0.875, 0.875, 0.2998], ["Ge", 0.0, 0.0, 0.257], ["Ge", 0.25, 0.25, 0.257], ["Ge", 0.0, 0.5, 0.257], ["Ge", 0.25, 0.75, 0.257], ["Ge", 0.5, 0.0, 0.257], ["Ge", 0.75, 0.25, 0.257], ["Ge", 0.5, 0.5, 0.257], ["Ge", 0.75, 0.75, 0.257], ["Ge", 0.125, 0.375, 0.2141], ["Ge", 0.375, 0.125, 0.2141], ["Ge", 0.125, 0.875, 0.2141], ["Ge", 0.375, 0.625, 0.2141], ["Ge", 0.625, 0.375, 0.2141], ["Ge", 0.875, 0.125, 0.2141], ["Ge", 0.625, 0.875, 0.2141], ["Ge", 0.875, 0.625, 0.2141], ["Ge", 0.0, 0.25, 0.1713], ["Ge", 0.25, 0.0, 0.1713], ["Ge", 0.0, 0.75, 0.1713], ["Ge", 0.25, 0.5, 0.1713], ["Ge", 0.5, 0.25, 0.1713], ["Ge", 0.75, 0.0, 0.1713], ["Ge", 0.5, 0.75, 0.1713], ["Ge", 0.75, 0.5, 0.1713], ["Ge", 0.125, 0.125, 0.1285], ["Ge", 0.375, 0.375, 0.1285], ["Ge", 0.125, 0.625, 0.1285], ["Ge", 0.375, 0.875, 0.1285], ["Ge", 0.625, 0.125, 0.1285], ["Ge", 0.875, 0.375, 0.1285], ["Ge", 0.625, 0.625, 0.1285], ["Ge", 0.875, 0.875, 0.1285], ["Ge", 0.9954, 0.0017, 0.0843], ["Ge", 0.251, 0.2479, 0.0848], ["Ge", 0.9991, 0.4996, 0.0888], ["Ge", 0.2469, 0.7492, 0.086], ["Ge", 0.5024, 0.0028, 0.0847], ["Ge", 0.7445, 0.2569, 0.0846], ["Ge", 0.507, 0.4959, 0.0847], ["Ge", 0.7459, 0.7564, 0.082], ["Ge", 0.1289, 0.3866, 0.0463], ["Ge", 0.3778, 0.1242, 0.0402], ["Ge", 0.1194, 0.8735, 0.0421], ["Ge", 0.3692, 0.6142, 0.0461], ["Ge", 0.6241, 0.3743, 0.0359], ["Ge", 0.8735, 0.1361, 0.0422], ["Ge", 0.6256, 0.8936, 0.0352], ["Ge", 0.8753, 0.6157, 0.0451], ["Ge", 0.9974, 0.2741, 0.005], ["Ge", 0.2638, 0.9691, 0.9983], ["Ge", 0.0206, 0.7154, 0.0046], ["Ge", 0.2396, 0.5092, 0.9958], ["Ge", 0.4901, 0.2501, 0.9894], ["Ge", 0.7338, 0.0628, 0.9896], ["Ge", 0.4717, 0.7603, 0.0072], ["Ge", 0.7899, 0.4823, 0.9942], ["O", 0.2121, 0.868, 0.7539], ["Sr", 0.882, 0.7953, 0.7839], ["Sr", 0.9726, 0.756, 0.5089], ["O", 0.0243, 0.2567, 0.4942], ["Al", 0.8163, 0.307, 0.7227], ["Al", 0.1803, 0.8326, 0.8053], ["Sr", 0.5412, 0.2414, 0.7955], ["O", 0.3467, 0.1942, 0.754], ["Al", 0.1909, 0.4586, 0.8206], ["Sr", 0.4083, 0.4246, 0.5117], ["O", 0.8306, 0.3854, 0.4457], ["O", 0.5446, 0.6914, 0.9678], ["O", 0.7786, 0.5539, 0.9461], ["O", 0.5054, 0.383, 0.9582], ["O", 0.6063, 0.0999, 0.5437], ["O", 0.9831, 0.5158, 0.4804], ["O", 0.8083, 0.3071, 0.8915], ["O", 0.7944, 0.4192, 0.6844], ["O", 0.7551, 0.6346, 0.7708], ["Sr", 0.8781, 0.4728, 0.6171], ["O", 0.8011, 0.0641, 0.941], ["O", 0.3631, 0.0373, 0.5498], ["Al", 0.0154, 0.3108, 0.7839], ["Al", 0.6839, 0.7957, 0.8737], ["O", 0.8793, 0.6282, 0.5647], ["Sr", 0.3697, 0.5767, 0.7197], ["Al", 0.9873, 0.9866, 0.5911], ["Sr", 0.1164, 0.3304, 0.6737], ["O", 0.321, 0.3618, 0.7051], ["Al", 0.4914, 0.4096, 0.6057], ["O", 0.5792, 0.5264, 0.5861], ["O", 0.4695, 0.7463, 0.6277], ["Sr", 0.4069, 0.6253, 0.8409], ["O", 0.4865, 0.1521, 0.6816], ["O", 0.1429, 0.7649, 0.9069], ["O", 0.375, 0.758, 0.9058], ["O", 0.214, 0.6875, 0.6901], ["O", 0.6616, 0.2842, 0.7283], ["O", 0.8988, 0.8553, 0.4426], ["Sr", 0.9841, 0.9326, 0.926], ["O", 0.3718, 0.6351, 0.5154], ["Al", 0.4659, 0.8861, 0.654], ["O", 0.4947, 0.6671, 0.776], ["Al", 0.2714, 0.3388, 0.7595], ["O", 0.8266, 0.7737, 0.891], ["O", 0.6213, 0.0508, 0.7813], ["O", 0.757, 0.7003, 0.4756], ["O", 0.5682, 0.9886, 0.471], ["O", 0.149, 0.2763, 0.5738], ["O", 0.7029, 0.101, 0.8611], ["O", 0.1354, 0.986, 0.6046], ["Al", 0.6138, 0.5694, 0.7735], ["O", 0.5982, 0.6616, 0.8824], ["O", 0.1701, 0.4811, 0.5298], ["Al", 0.6406, 0.4078, 0.6962], ["O", 0.2653, 0.4938, 0.7752], ["O", 0.1462, 0.6401, 0.9808], ["Sr", 0.3641, 0.8344, 0.5639], ["Al", 0.3716, 0.4215, 0.9338], ["O", 0.954, 0.0958, 0.8802], ["O", 0.5775, 0.7789, 0.5542], ["O", 0.3214, 0.8228, 0.8247], ["O", 0.4955, 0.2451, 0.5958], ["O", 0.3756, 0.4092, 0.436], ["O", 0.2694, 0.3198, 0.8179], ["Al", 0.2212, 0.6356, 0.5157], ["Al", 0.5676, 0.2121, 0.643], ["O", 0.3097, 0.9074, 0.6668], ["O", 0.1059, 0.4788, 0.619], ["Al", 0.943, 0.1262, 0.5018], ["O", 0.1176, 0.9653, 0.8258], ["O", 0.0726, 0.2123, 0.964], ["O", 0.3221, 0.5666, 0.9486], ["Al", 0.9888, 0.0544, 0.8307], ["Al", 0.6521, 0.1034, 0.4937], ["O", 0.6147, 0.1566, 0.9746], ["O", 0.5865, 0.5297, 0.7204], ["O", 0.2291, 0.1419, 0.6771], ["Sr", 0.1545, 0.0821, 0.7545], ["Sr", 0.2837, 0.9576, 0.878], ["Al", 0.8578, 0.156, 0.6511], ["Al", 0.9434, 0.8876, 0.6732], ["Sr", 0.6952, 0.9494, 0.5826], ["O", 0.3857, 0.182, 0.9535], ["O", 0.1746, 0.6995, 0.4681], ["O", 0.9714, 0.5815, 0.8901], ["O", 0.8797, 0.3563, 0.7663], ["O", 0.6168, 0.4592, 0.8118], ["Al", 0.3255, 0.2623, 0.8635], ["O", 0.6733, 0.8567, 0.8259], ["O", 0.9023, 0.8726, 0.57], ["Al", 0.7166, 0.0057, 0.8194], ["Al", 0.2255, 0.197, 0.9475], ["Sr", 0.1976, 0.1158, 0.5249], ["O", 0.6384, 0.2361, 0.4654], ["O", 0.0426, 0.4153, 0.8221], ["Al", 0.3585, 0.2089, 0.7008], ["Sr", 0.7641, 0.5099, 0.5101], ["O", 0.568, 0.5194, 0.4698], ["O", 0.0236, 0.1708, 0.801], ["Al", 0.4795, 0.0985, 0.5739], ["O", 0.8436, 0.8717, 0.7118], ["O", 0.5619, 0.3717, 0.6521], ["Sr", 0.5453, 0.0794, 0.9083], ["O", 0.2912, 0.2508, 0.4831], ["Al", 0.0361, 0.4018, 0.5129], ["O", 0.253, 0.368, 0.9648], ["Al", 0.8753, 0.6596, 0.9225], ["Sr", 0.6356, 0.4421, 0.8983], ["Sr", 0.4832, 0.8748, 0.7779], ["O", 0.9454, 0.2568, 0.6254], ["O", 0.2098, 0.0264, 0.9517], ["O", 0.8032, 0.0837, 0.4924], ["O", 0.9708, 0.1089, 0.5566], ["O", 0.1226, 0.3066, 0.7461], ["Sr", 0.6778, 0.0498, 0.7133], ["O", 0.7078, 0.1503, 0.64], ["Sr", 0.0178, 0.3546, 0.9011], ["Al", 0.1964, 0.0094, 0.6523], ["O", 0.2062, 0.5554, 0.8607], ["Al", 0.5827, 0.6844, 0.596], ["O", 0.3757, 0.8609, 0.4495], ["O", 0.4136, 0.1385, 0.8556], ["O", 0.9071, 0.009, 0.6378], ["O", 0.037, 0.0178, 0.4782], ["Al", 0.9973, 0.2547, 0.5763], ["O", 0.1638, 0.7319, 0.5512], ["O", 0.5041, 0.9929, 0.615], ["O", 0.8809, 0.1803, 0.7021], ["O", 0.9362, 0.7502, 0.9617], ["Al", 0.2111, 0.8305, 0.7035], ["O", 0.5932, 0.8771, 0.908], ["O", 0.55, 0.8764, 0.6981], ["O", 0.9053, 0.3802, 0.9793], ["O", 0.072, 0.7278, 0.8206], ["Al", 0.8612, 0.7429, 0.5982], ["O", 0.9508, 0.7604, 0.6416], ["O", 0.8663, 0.9886, 0.8085], ["Al", 0.5206, 0.7457, 0.9198], ["Al", 0.094, 0.6607, 0.869], ["O", 0.3342, 0.8281, 0.981], ["O", 0.0932, 0.9271, 0.6853], ["Sr", 0.6969, 0.717, 0.697], ["Sr", 0.5405, 0.736, 0.4867], ["O", 0.7188, 0.7307, 0.6198], ["Al", 0.261, 0.7125, 0.9382], ["Sr", 0.8349, 0.4915, 0.8193], ["O", 0.4051, 0.3885, 0.884], ["O", 0.2082, 0.2301, 0.8962], ["Al", 0.1977, 0.4212, 0.5814], ["Al", 0.815, 0.1536, 0.893], ["O", 0.3483, 0.4365, 0.5894], ["Sr", 0.1446, 0.6833, 0.623], ["O", 0.9309, 0.378, 0.5526]]}, "definitions": "The barrier for holes is the channel's valence edge less the insulator's, and that for electrons is the insulator's conduction edge less the channel's. By our own rule, the glass's valence edge passes over one filled level for every 20 anions, which in oxides usually puts it 0.2 to 0.7 eV under the highest, and with nitrogen can put it further. Its conduction edge passes over up to as many empty levels that are spread over fewer than ten atoms.", "run_times": ["r²SCAN and HSE06 on the channel's crystal in our DFT code (8 atoms): 44 s on 16 vCPUs (Intel Xeon).", "melt, quench and vibrations of the glass with PET-MAD, 6 runs (115 atoms): 1,566 to 2,793 s each on 4 vCPUs (AMD EPYC).", "r²SCAN relaxation of the glass in our DFT code, 6 runs (115 atoms): 110 to 306 s each on 16 vCPUs (AMD EPYC, Intel Xeon).", "levels of the glass in our DFT code, once with HSE06 and twice with dielectric-dependent PBE0, 6 runs (115 atoms): 234 to 694 s each on 16 vCPUs (AMD EPYC, Intel Xeon).", "melt and quench of the insulator on the channel with PET-MAD, 10 runs (242 atoms): 986 to 2,566 s each on 16 vCPUs (AMD EPYC).", "r²SCAN relaxation of the stack in our DFT code, 10 runs (242 atoms): 253 to 791 s each on 16 vCPUs (AMD EPYC, Intel Xeon)."]}